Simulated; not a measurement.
{"formula": "Tl3CuZn2F9", "space_group": "C2/m", "property": "magnetic ground state among collinear orders", "method": {"name": "r²SCAN+U (U = 3 eV on Cu)", "program": "dft", "known_error": "It can choose the wrong order, or give one to a crystal that really has none, and on three antiferromagnets of divalent Cu in our tests, r²SCAN with a U made the strongest coupling 1.3 to 1.9 times the measured one. Its competing phases and elements may have used any of our builds. Put on one zero, their energies agreed within 0.13 meV per atom in nine of ten, but about one magnetic run in fifty ended in another state."}, "notes": ["The moments are spins alone, and a site's is that within a sphere whose radius is about 0.4 of its atom's shortest bond.", "A label such as F4 counts that element's sites, in the structure's order.", "The values with spin–orbit coupling rest on a further run, with no atom moved and the spins started along c. All the others leave it out.", "In our tests on five chlorides and bromides, the gap in r²SCAN with a U was up to 1.5 eV too narrow. We have tested no fluoride, whose gap may be several eV too narrow.", "Where Cu is beyond divalent, the gap and the moments can be false: r²SCAN with a U gave both to LaCuO₃, whose films are paramagnetic metals (Wang et al., arXiv:2504.07369, 2025).", "With a U, an order of the d orbitals can distort a crystal far more than it really does."], "caution": "Some of these results are doubtful; see the notes after them.", "values": {"magnetic_order": "antiferromagnetic", "kind_of_order_is_decided_in_this_method": true, "net_moment_μB_per_formula_unit": 0.0, "site_moments_μB": {"Cu": [0.81, -0.81], "F4": [0.04, -0.04]}, "with_spin_orbit": {"sizes_of_spin_moments_μB": {"Cu": 0.8}}, "without_it_on_the_same_k_points": {"sizes_of_spin_moments_μB": {"Cu": 0.81}}, "list_of_orders": [{"order": "the ground state's order (spins opposed in all of the Cu–Cu pairs at 5.74 Å, half at 5.88 Å and all at 7.16 Å)", "energy_meV_per_magnetic_atom": -1.9}, {"order": "spins opposed in all of the Cu–Cu pairs at 5.74 Å, half at 5.88 Å and none at 7.16 Å", "energy_meV_per_magnetic_atom": -1.8}, {"order": "spins opposed in none of the Cu–Cu pairs at 5.74 Å, none at 5.88 Å and all at 7.16 Å", "energy_meV_per_magnetic_atom": -0.1}, {"order": "parallel spins", "energy_meV_per_magnetic_atom": 0}]}, "structure": {"cell": {"a": 10.261, "b": 5.744, "c": 7.156, "beta": 92.5}, "sites": [["Tl", "2a", 0, 0, 0], ["Tl", "4i", 0.3291, 0, 0.6645], ["Cu", "2c", 0, 0, 0.5], ["Zn", "4i", 0.3373, 0, 0.1647], ["F", "2b", 0, 0.5, 0], ["F", "4e", 0.25, 0.25, 0], ["F", "4i", 0.1844, 0, 0.327], ["F", "8j", 0.0749, 0.2417, 0.6644]], "relaxed_in": "r²SCAN+U (U = 3 eV on Cu)", "starting_structure": "a calculated one from the Alexandria database"}, "ground_state": {"method": "r²SCAN+U", "program": "dft", "energy_above_hull_meV_per_atom": 9}, "notes_on_the_results": {"notes": ["By their coarse meshes of k-points, the list's energies can be several meV off.", "The crystal's relaxation began in space group P-3m1 with 15 atoms in the primitive cell, and didn't keep that symmetry.", "Spins are opposed in all of the Cu–Cu pairs at 5.74 Å and in half at 5.88 Å. The spins form alternating (1 1 −1) layers, 4.1 Å apart.", "This is the lowest state found from seven collinear starts. The list's distances and energies, per Cu, are from rougher runs with fewer k-points, on the structure relaxed from parallel spins. With the full k-points, and relaxed only where that promised a gain, this state lies 1.9 meV per Cu below parallel spins. Relaxing this order promised next to no gain, so its structure is the one to which the parallel start relaxed. The list leaves out further states, from +0.3 up.", "The electrons with a U may settle in several states, and this is the lowest that a search found in this cell. The orbitals with a U have less symmetry than the starting structure, and the atoms were free to follow. A run that starts from free atoms' orbitals, with high parallel spins, ends instead in a metal. That lies 32 meV per atom above the lowest state that a search of the orbitals finds, with both on a starting guess that a learned potential had relaxed and DFT hadn't."]}}